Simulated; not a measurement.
{"formula": "MgScGaO4", "space_group": "Imma", "property": "large polarons", "method": {"name": "r²SCAN, by Fröhlich's model and Feynman's solution of it, from the band masses, the Born charges and the vibrations at Γ", "program": "dft", "known_error": "In our tests on six simple semiconductors and halides, the electrons' coupling lay within 20% of the value that follows from measurements in five (listed by Devreese, arXiv:cond-mat/0004497) and was half of it in CuCl (whose measured phonon we took from memory), and holes, edges of d or f bands and compounds of Pb, Bi or Po weren't tested."}, "notes": ["Masses are in electron masses, at the polar phonons' energy from each band edge, and α is the Fröhlich coupling. The model leaves out short-range forces, which can trap a carrier whatever its α.", "The remaining notes are on the crystal's structure and ground state.", "The gap in r²SCAN is typically 20 to 30% too narrow, by our tests."], "structure": {"cell": {"a": 5.943, "b": 6.068, "c": 8.454}, "sites": [["Mg", "4c", 0.25, 0.25, 0.25], ["Sc", "4a", 0, 0, 0], ["Ga", "4e", 0, 0.25, 0.6293], ["O", "8h", 0, 0.007, 0.2468], ["O", "8i", 0.2435, 0.25, 0.0031]], "relaxed_in": "r²SCAN", "starting_structure": "a calculated one from the Alexandria database"}, "values": {"electron_frohlich_coupling": 1.58, "electron_polaron_binding_meV": 135, "electron_polaron_mass_m_e": 0.63, "hole_frohlich_coupling": 3.98, "hole_polaron_binding_meV": 353, "hole_polaron_mass_m_e": null, "mean_longitudinal_polar_phonon_meV": 84}, "ground_state": {"method": "r²SCAN", "program": "dft", "energy_above_hull_meV_per_atom": 36, "magnetic_order": "none"}, "notes_on_the_results": {"notes": ["ε∞ is 3.72 and ε₀ is 11.6, and 1/ε∞ − 1/ε₀, as a mean over directions, is 0.183. The longitudinal polar modes that screen most lie between 60 and 92 meV.", "Electrons, at Γ: the conductivity mass is 0.47, and α uses ⟨√m⟩² = 0.45. Summed over the polar modes, α is 1.58, and with a mean phonon of 84 meV the length √(ħ/2mω) is 10.0 Å. The polaron is bound by 135 meV, and its mass is 0.63.", "Holes, at Γ: the conductivity mass is 2.5, and α uses ⟨√m⟩² = 2.9. Summed over the polar modes, α is 3.98, and with a mean phonon of 84 meV the length √(ħ/2mω) is 4.0 Å. The polaron is bound by 353 meV, and its mass is 6.9. By direction and band, the masses run from about 0.85 to 9.7 or more, so one mass stands for them only roughly. So heavy a carrier, with so short a length, may really be a small polaron, which this model doesn't describe. The band is no ellipsoid, and by a rough estimate its warping could change the polaron's mass by over a fifth. So the polaron's mass counts as no value. By another interpolation of the bands, summed over the whole zone with any other valleys, the conductivity mass is about 2.2 instead.", "Each band within 0.12 eV of an edge is calculated out to 0.4 Å⁻¹ from it, and interpolated smoothly between the calculated directions. The conductivity mass is from the carriers' mean squared speed in those bands, by Boltzmann's weights. Their kT is set to two fifths of the phonons' energy, so that a parabolic band's current would be carried at that energy.", "For the coupling and the range of masses, a band is taken as a parabola in each direction, which understates α and the polaron's mass where it flattens further out. Where it doesn't reach the phonons' energy, the parabola is fitted where it comes nearest to that, and is rough. In the coupling, a split-off band counts by its Boltzmann factor at 300 K, or is left out if it's over 0.04 eV away and flat in some direction. A polaron's mass is the conductivity mass times the factor that Feynman's whole solution gives for the ellipsoid that best fits its band."]}, "run_times": {"this_property": ["r²SCAN DFPT Γ-point phonons, permittivity and Born charges with their ground state (14 atoms, 4×4×4 k-mesh, further k-points of its own for the field's response): 21 s on 16 vCPUs (AMD EPYC).", "r²SCAN single point with band energies, 2 runs (14 atoms, 4×4×4 k-mesh): 7 s (bands at 5 k-points) and 12 s (bands at 56 k-points) on 4 vCPUs (AMD EPYC).", "Together these used 6.9 vCPU-minutes."]}}